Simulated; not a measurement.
{"formula": "AsHSe2", "space_group": "P-1", "property": "Bader charges", "method": {"name": "r²SCAN+rVV10, with Bader's analysis of the density", "program": "our DFT code", "known_error": "In our tests on over 100 crystals, our DFT code's and VASP's mean charges of an element differed by 0.01 e in the median, and by about 0.3 e at most, in perchlorates, where our DFT code's match a calculation with all the electrons."}, "notes": ["Sites are numbered by element in the order of the structure's list, and are given only where an element's atoms differ by 0.05 e or more.", "A Bader charge is not an oxidation state: in a salt it's usually smaller, and in an alloy it also counts how the atoms share the space.", "Our own script averages the atoms' charges, and gives any maximum of the density on a bond between two like atoms of a non-metal or metalloid to those atoms."], "caution": "The crystal's structure or ground state is in some doubt; see the notes after the results.", "values": {"mean_charges_e": {"As": 0.56, "H": -0.05, "Se": -0.25}, "charges_of_unlike_sites_e": {"Se1": -0.11, "Se2": -0.39}, "mean_basin_volumes_Å3": {"As": 20.2, "H": 7.2, "Se": 30.6}}, "structure": {"cell": {"a": 3.721, "b": 4.066, "c": 11.758, "alpha": 93.45, "beta": 93.8, "gamma": 90.35}, "sites": [["As", "2i", 0.2306, 0.3542, 0.3273], ["H", "2i", 0.0722, 0.8775, 0.8885], ["Se", "2i", 0.2291, 0.3618, 0.1237], ["Se", "2i", 0.2748, 0.2566, 0.6276]], "relaxed_in": "r²SCAN+rVV10", "starting_structure": "a calculated one from the Alexandria database"}, "ground_state": {"method": "r²SCAN+rVV10", "program": "our DFT code", "energy_above_hull_meV_per_atom": 41, "magnetic_order": "none"}, "notes_on_the_results": {"notes": ["The remaining notes are on the crystal's structure and ground state.", "In r²SCAN+rVV10, a gap as narrow as this crystal's is often half the real one, or less."]}, "run_times": {"this_property": ["Our DFT code, r²SCAN+rVV10 single point with Bader charges (8 atoms, 240 k-points): 13 s on 16 vCPUs (Intel Xeon)."]}}